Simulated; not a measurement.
{"formula": "In2VO5", "space_group": "Pna2_1", "property": "a calculation that gave no result", "of": {"calculation": "the electrons' response", "settings": {"functional": "hse06"}}, "method": {"name": "the electrons' response in HSE06, for the crystal as relaxed in r²SCAN+U (U = 1 eV on V)", "program": "dft"}, "notes": ["The remaining notes are on the crystal's structure and ground state.", "r²SCAN+U can choose the wrong magnetic order, or give one to a crystal that really has none.", "A U can give moments to a compound with one d electron that really has none, as it does the metal SrVO₃, and VO₂, whose ions really pair.", "With a U, an order of the d orbitals can distort a crystal far more than it really does."], "caution": "The crystal's structure or ground state is in some doubt; see the notes after the results.", "structure": {"cell": {"a": 7.264, "b": 14.917, "c": 3.458}, "sites": [["In", "4a", 0.1, 0.0836, 0], ["In", "4a", 0.1711, 0.7398, 0.0025], ["V", "4a", 0.1078, 0.423, 0.9766], ["O", "4a", 0.0621, 0.1758, 0.5017], ["O", "4a", 0.0686, 0.4531, 0.4974], ["O", "4a", 0.1269, 0.6499, 0.4985], ["O", "4a", 0.1554, 0.9944, 0.4991], ["O", "4a", 0.2395, 0.3224, 0.0089]], "relaxed_in": "r²SCAN+U (U = 1 eV on V)", "starting_structure": "a measured one from the Crystallography Open Database"}, "ground_state": {"method": "r²SCAN+U", "program": "dft", "energy_above_hull_meV_per_atom": 0, "magnetic_order": "ferromagnetic", "kind_of_order_is_decided_in_this_method": false}, "notes_on_the_results": {"notes": ["It was stopped before it finished.", "The remaining notes are on the crystal's structure and ground state.", "The crystal's relaxation began in space group Pnma with 32 atoms in the primitive cell, and didn't keep that symmetry.", "The magnetic order is undecided, since the lowest states are too close to rank with confidence.", "The gap depends on the order: in r²SCAN+U and on the same k-points, another state, with opposed spins and no net moment, has a gap that is 0.10 eV wider."]}, "run_times": {"this_calculation": ["HSE06 single point (32 atoms, 30 k-points, spin-polarised): 25 min on 16 vCPUs (Intel Xeon).", "HSE06 DFPT permittivity and Born charges with their ground state, unfinished (32 atoms, 30 k-points, spin-polarised): 8.3 h on 16 vCPUs (Intel Xeon).", "Together these used 139 vCPU-hours."]}}